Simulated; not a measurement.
{"formula": "Ti6FeGe2", "space_group": "P-62m", "property": "Bader charges", "method": {"name": "r²SCAN, with Bader's analysis of the density", "program": "our DFT code", "known_error": "In our tests on over 100 crystals, our DFT code's and VASP's mean charges of an element differed by 0.01 e in the median, and by about 0.3 e at most, in perchlorates, where our DFT code's match a calculation with all the electrons."}, "notes": ["A Bader charge is not an oxidation state: in a salt it's usually smaller, and in an alloy it also counts how the atoms share the space.", "Our own script averages the atoms' charges, and gives any maximum of the density on a bond between two like atoms of a non-metal or metalloid to those atoms.", "Electrons between the atoms, as in an electride, count as an atom's unless the density has a maximum there.", "The remaining notes are on the crystal's structure and ground state.", "r²SCAN puts the magnetic metals Cr, Fe and Co too low in energy beside many of their compounds, so one that has been made can seem unstable, most of all where that element is among its competing phases."], "caution": "The crystal's structure or ground state is in some doubt; see the notes after the results.", "values": {"mean_charges_e": {"Ti": 1.01, "Fe": -2.33, "Ge": -1.85}, "mean_basin_volumes_Å3": {"Ti": 12.2, "Fe": 20.8, "Ge": 23.4}}, "structure": {"cell": {"a": 7.203, "c": 3.13}, "sites": [["Ti", "3f", 0.4001, 0, 0], ["Ti", "3g", 0.7497, 0, 0.5], ["Fe", "1a", 0, 0, 0], ["Ge", "2d", "1/3", "2/3", 0.5]], "relaxed_in": "r²SCAN", "starting_structure": "a guess, made by putting other elements into a known structure and scaling its cell"}, "ground_state": {"method": "r²SCAN", "program": "our DFT code", "energy_above_hull_meV_per_atom": 47, "magnetic_order": "antiferromagnetic"}, "notes_on_the_results": {"notes": ["The remaining notes are on the crystal's structure and ground state.", "DFT often gives a metal weak moments that the real one lacks, so this one's may not be real."]}, "run_times": {"this_property": ["Our DFT code, r²SCAN single point with Bader charges (18 atoms, 512 k-points, spin-polarised): 2.5 min on 16 vCPUs (AMD EPYC)."]}}